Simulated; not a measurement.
{"formula": "YC2", "space_group": "I4/mmm", "property": "optical response and colour of a metal", "method": {"name": "r²SCAN", "program": "dft", "known_error": "In our tests on 21 metals, its reflectance near 633 nm missed the measured one by 4 percentage points in the median, but by 19 to 28 in copper, TiN and AuAl₂, and in an earlier test by 38 in VN."}, "notes": ["The spectrum is that of independent particles, without local fields or spin–orbit coupling. The free electrons' damping isn't calculated, but taken as 0.1 eV. The transitions between bands are smeared by 0.1 eV, and their lifetimes, which would smooth peaks and dips, are left out.", "A reflectance is a flat surface's at normal incidence, and the colour is that of its mirror reflection in daylight. They and ε are means over polarisations. The film is free-standing and has that mean ε, and the sunlight is AM1.5G. The sphere is far smaller than the wavelength, and a value for a range is a mean over photon energy.", "The lowest plasmon is taken as the first energy at which ε₁ rises through zero with an ε₂ under 2, or under 5 if that zero is sharp. The strongest peak of energy loss can lie far higher.", "The remaining notes are on the crystal's structure and ground state.", "A real form can lie above another if it is made at high pressure or temperature. DFT can also misrank two forms, as r²SCAN puts rutile above anatase, and hcp Co above bcc."], "caution": "The crystal's structure or ground state is in some doubt; see the notes after the results.", "structure": {"cell": {"a": 3.676, "c": 6.186}, "sites": [["Y", "2a", 0, 0, 0], ["C", "4e", 0, 0, 0.3955]], "relaxed_in": "r²SCAN", "starting_structure": "a measured one from the Crystallography Open Database"}, "values": {"unscreened_plasma_energy_of_free_electrons_eV": 6.97, "least_unscreened_plasma_energy_over_polarisations_eV": 6.41, "polarisation_of_plasmon_and_onset": "along c", "lowest_plasmon_eV": 3.38, "interband_onset_eV": 4.07, "width_of_clear_window_above_plasmon_eV": 0.69, "reflectance_percent": {"450 nm": 79, "550 nm": 92, "633 nm": 94, "650 nm": 94}, "permittivity_at_633_nm": {"ε1": -8.6, "ε2": 0.79}, "interband_ε2": {"0.5 eV": 4.9, "0.75 eV": 1.2, "1 eV": 0.56, "1.25 eV": 0.33, "1.5 eV": 0.22, "2 eV": 0.14, "3 eV": 0.11, "5 eV": 2.5}, "plasmonic_quality_−ε1/ε2_at_633_nm": 11, "colour_CIELAB": {"L*": 97, "a*": -3, "b*": 11, "C*": 12}, "sunlight_absorbed_by_an_opaque_piece_percent": 12, "daylight_through_a_10_nm_film_percent": 83, "width_of_hyperbolic_range_eV": 0.27, "absorption_of_a_small_sphere_in_water_um2_per_um3": {"400 to 700 nm": 81, "700 to 1350 nm": 1.3}, "mean_interband_ε2_from_800_to_2500_nm": 0.98}, "ground_state": {"method": "r²SCAN", "program": "dft", "energy_above_hull_meV_per_atom": 53, "magnetic_order": "none"}, "notes_on_the_results": {"notes": ["The free electrons' plasma energy is 6.97 eV (6.4 across c and 8.0 along c). The plasmon is given for light polarised along c, where the crystal conducts best. With the transitions between bands, the lowest plasmon lies at 3.38 eV, where that polarisation's ε₁ rises through zero and ε₂, with the free electrons' part, is 0.34. By axis, the lowest plasmons are: 2.97 eV across c and 3.38 eV along c.", "For light polarised along c, the ε₂ of the transitions between bands first reaches 1 at 4.07 eV. It stays under 1 from the plasmon up to 4.07 eV, which is a clear window of 0.69 eV.", "At 633 nm, depending on the polarisation, it reflects 93% across c and 96% along c, a contrast of 3 points.", "Between 0.5 and 5 eV, a small sphere of it in water absorbs with its most prominent peak at 2.32 eV, where its cross-section for each volume is 354 μm² per μm³ and ε is −3.5 + 0.47i for the polarisation that absorbs most. The sphere's plasmon needs ε₁ near −3.5 and a small ε₂.", "From 3.04 eV to 3.31 eV the crystal is hyperbolic: ε₁ is negative for one polarisation and positive for another, and in both larger in size than ε₂. The loss matters least at 3.22 eV, where ε is 1.0 + 0.40i across c and −0.74 + 0.28i along c. Its lower end is set by the positive ε₁, where ε is 0.27 + 0.30i across c. Its upper end is set by the negative ε₁, where ε is −0.27 + 0.32i along c.", "The remaining notes are on the crystal's structure and ground state.", "Another structure of this formula, one from OQMD in space group C2/m, lies 20 meV per atom below the crystal."]}, "run_times": {"this_property": ["r²SCAN single point with independent-particle optics (3 atoms, 12×12×12 k-mesh, 19 empty bands): 1.9 min on 4 vCPUs (AMD EPYC)."]}}